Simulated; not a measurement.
{"formula": "Na2LiUSe4", "space_group": "Fmmm", "property": "band gap", "method": {"name": "HSE06, without phonons or spin–orbit coupling", "program": "dft", "known_error": "We have no test on such magnets, and in our tests on four magnetic dioxides of actinides HSE06 missed the measured gap by 0.3 eV on average."}, "notes": ["HSE06's band edges were sought on its k-mesh, at points where the ground state's bands lie at or near their edges, and where its own levels pointed to a narrower gap. So a place that symmetry doesn't fix is usually taken from those bands, and is only rough.", "Spin–orbit coupling, which is left out, splits a partly filled f shell, and may change this gap markedly.", "Coordinates of k are in the reciprocal axes of the conventional cell.", "The remaining notes are on the crystal's structure and ground state.", "A partly filled 5f shell has several states in r²SCAN, and a calculation can end in one that is up to 0.1 eV per atom above the lowest, with another gap and another ranking of the magnetic orders.", "The ground state's moments on uranium are the spins alone, without the orbital moments that spin–orbit coupling brings. The real moments on uranium, and their order, may be quite different, or they may vanish.", "r²SCAN puts the filled 5f levels of uranium too high and the empty ones too low, so the real gap may be much wider than r²SCAN's.", "r²SCAN can choose the wrong magnetic order, or give one to a crystal that really has none."], "values": {"band_gap_eV": 1.66, "gap_type": "indirect", "valence_top_at": "near k = (0.73, 0, 0)", "conduction_bottom_at": "zone-boundary point k = (0, 1, 1)", "least_direct_gap_eV": 1.7, "least_direct_gap_at": "near k = (0.8, 0, 0)", "band_gap_with_spin_orbit_eV": null}, "structure": {"cell": {"a": 8.214, "b": 11.523, "c": 16.35}, "sites": [["Na", "8e", 0.25, 0.25, 0], ["Na", "8i", 0, 0, 0.1204], ["Li", "8f", 0.25, 0.25, 0.25], ["U", "8i", 0, 0, 0.3685], ["Se", "8d", 0.25, 0, 0.25], ["Se", "8g", 0.2747, 0, 0], ["Se", "16m", 0, 0.2306, 0.367]], "relaxed_in": "r²SCAN", "starting_structure": "a calculated one, made by putting other elements into a structure from the Materials Project or the Crystallography Open Database and relaxing it with the learned potential PET-OMat"}, "ground_state": {"method": "r²SCAN", "program": "dft", "energy_above_hull_meV_per_atom": 28, "band_gap_eV": 0.85, "band_gap_with_spin_orbit_eV": 0.7, "magnetic_order": "antiferromagnetic"}, "notes_on_the_results": {"notes": ["At their nearest, the two edges' k-points lie 0.20 Å⁻¹ apart.", "HSE06 with spin–orbit coupling isn't set up here for magnets. The change that the coupling makes in r²SCAN would leave a gap of 1.51 eV, but what it does to this partly filled shell there needn't hold in HSE06."]}, "run_times": {"this_property": ["HSE06 single point with band energies, 2 runs (16 atoms, 3×3×3 k-mesh, bands at 7 k-points, spin-polarised): 12 to 17 min each on 16 vCPUs (Intel Xeon).", "PBEsol+U single point, 2 runs (16 atoms, 9 k-points, spin-polarised): 33 to 41 s each on 4 vCPUs (Intel Xeon).", "PBEsol+U search for the lowest filling of the orbitals (16 atoms, 9 k-points, spin-polarised, light settings): 98 s on 4 vCPUs (Intel Xeon).", "Together these used 8.0 vCPU-hours."]}}